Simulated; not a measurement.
{"formula": "Hf4MnNiP2", "space_group": "Pm", "property": "plasma frequency and Fermi velocity", "method": {"name": "r²SCAN", "program": "The DFT code and BoltzTraP2 26.3.1", "known_error": "In our tests on 28 metals, its plasma frequencies missed the measured ones by 13% in the median and were mostly too high, most of all in the magnets Fe and FeSn, at 1.7 and 2.6 times the measured."}, "notes": ["BoltzTraP2 interpolated the bands from 588 irreducible k-points. The sums over the Fermi surface are at 300 K, without spin–orbit coupling. The plasma frequency is Drude's, unscreened. All electrons are taken to have one mean free path λ, which isn't calculated. Correlations that make electrons heavier are left out.", "These are the figures of the magnetic order that is given, and can change much with that order.", "The remaining notes are on the crystal's structure and ground state.", "r²SCAN can give a metal moments that are too large, or that the real one lacks, and can choose the wrong order."], "structure": {"cell": {"a": 5.218, "b": 3.591, "c": 7.471, "beta": 109.52}, "sites": [["Hf", "1a", 0, 0, 0], ["Hf", "1a", 0.4927, 0, 0.4906], ["Hf", "1b", 0.0651, 0.5, 0.6403], ["Hf", "1b", 0.563, 0.5, 0.1433], ["Mn", "1a", 0.4183, 0, 0.8579], ["Ni", "1b", 0.1366, 0.5, 0.2816], ["P", "1a", 0.9229, 0, 0.3566], ["P", "1b", 0.6464, 0.5, 0.7767]], "relaxed_in": "r²SCAN", "starting_structure": "a calculated one from the Open Quantum Materials Database"}, "values": {"plasma_frequency_eV": 2.49, "rms_fermi_velocity_1e5_m_per_s": 3.16, "resistivity_times_mean_free_path_1e-16_ohm_m2": 26.7, "lowest_plasma_frequency_eV": 1.71, "highest_plasma_frequency_eV": 3.19, "resistivity_times_mean_free_path_along_best_axis_1e-16_ohm_m2": 17.1, "resistivity_times_mean_free_path_along_worst_axis_1e-16_ohm_m2": 51.9}, "ground_state": {"method": "r²SCAN", "program": "dft", "energy_above_hull_meV_per_atom": 67, "magnetic_order": "antiferromagnetic"}, "notes_on_the_results": {"notes": ["The plasma frequency is 3.19 eV along b, 2.34 normal to the bc plane and 1.71 along c, with a root mean square of 2.49. On their own k-mesh, these sums have 0.39 states per eV and atom at the Fermi level.", "The resistivity times λ is 17.1 × 10⁻¹⁶ Ω m² along b, 28.9 at 3° from the normal to the bc plane and 51.9 at 3° from c, with a harmonic mean of 26.7."]}, "run_times": {"this_property": ["r²SCAN single point with band energies, 6 runs (16 atoms, 336 k-points, spin-polarised): from 1.8 min (bands at 83 k-points) to 3.5 min (bands at 320 k-points) on 16 vCPUs (AMD EPYC), summing to 18 min.", "BoltzTraP2, band interpolation and Boltzmann transport, 3 runs (16 atoms, 18 bands): from 5 s (83 irreducible k-points) to 6 s (588 irreducible k-points) on 4 vCPUs (AMD EPYC), summing to 17 s.", "Together these used 4.7 vCPU-hours."]}}